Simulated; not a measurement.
{"film": "amorphous Sn–Zn oxide (Sn:Zn = 1:2)", "defect": "one added H", "series": "Added H atoms in amorphous Sn–Zn oxide (Sn:Zn = 1:2), from site to site", "method": "Plane-wave PAW DFT in our DFT code, at the one k-point (¼, ¼, ¼) and at the film's own fixed lattice. r²SCAN found the structures, with the middle of a smooth cutoff at 330 eV in the searches and then at 540 eV. HSE06, DD-PBE0 and HISS are single points at those structures, at 510 eV. DD-PBE0 has 1/ε∞ = 0.269 of exact exchange, by the film's calculated ε∞, and HISS is a double range-separated hybrid. An even number of electrons was relaxed without spin, and then tested for a lower magnetic state in r²SCAN, but in the hybrids only at saddles with a narrow gap. \"HSE06, relaxed\" is no single point, but has each structure converged again in HSE06. At each charge DFT relaxed starting structures about the site, and for a full shell that stayed there a learned potential proposed more. The lowest form at the site was taken, which needn't be the lowest in the cell. Where hops were searched, it then settled, step by step, into any lower minimum that it reaches with its electrons kept, either over less than 0.2 eV or, if that minimum is no hop away, by a way no higher than its lowest hop. Values are for the settled form unless they say otherwise. H was searched throughout one sphere, of radius 3.5 Å about an O, so its forms lie at different places. At +1 it's a hydroxyl. At −1 it was searched as H⁻ on metal, and separately as a hydroxyl beside two electrons that metals trap within 4.2 Å of the H, and a level takes the lower of those in each method unless it says otherwise. That second search mostly began by drawing two metals together as the O between them made way, or by making room for a lone pair on any Sn, Sb or Ge. It had no learned potential, hops or settling, so how fast its form arises is unknown, and charge 0 wasn't started from it. A formation energy has the Fermi level at the conduction edge, counts O from ½O₂ and H from ½H₂ at rest, and has Kumagai and Oba's correction for a charge's images. A level (q/q′) is the Fermi level at which those charges tie. Levels are counted from the same method's conduction edge in the perfect cell, with its atoms at rest, so a negative one is in the gap and a positive one in the band. That edge is at Γ, from a 2×2×2 mesh. Electrons that spread over more than a quarter of the atoms are the band's, and give no value. Atoms' shares and charges, lengths and harmonic wavenumbers are r²SCAN's. A free energy adds the ideal gas and three modes for each atom that comes or goes, and no other change in the film's vibrations or edges. To see whether the glass itself had relaxed, each full shell's form was undone, with any missing O put back in the best of up to 25 holes. A form one hop away wasn't, and may include such a gain. It's the end of one of the lowest few hops, and others may end lower. A metal counts as bonded to O and to H within 2.6 and 2.35 Å for Sn and 2.5 and 2.25 Å for Zn. A bond to O is broken or made if it passes that by 0.15 Å on both sides. Coordinates are in Å from the O, the vacant site, the H or the middle of two H.", "film's_making": "The film is modelled by 6 cubic and periodic cells of 154 atoms, with no surface and no hydrogen of their own. They're fully oxidised (Sn at +4, Zn at +2), so no cation dopes them, and they have no carriers. A learned potential cooled each from a melt, at 30 K/ps from 1,900 to 700 K, at no pressure. Its cations began mixed at random, and cells so small can't show whether they would separate. 1 more of this film's cells was dropped for beginning to crystallise. r²SCAN relaxed the cells to zero pressure, though a cube keeps a shear stress, mostly of 1 to 2 GPa, and aged them: it put a vacancy (neutral, and +2) or a proton at each O, or a hydride beside each metal atom, relaxed, undid that and relaxed again, and kept forms that were over 0.04 eV lower with no O–O or metal–metal bond. A wider search can still find lower ones. A sputtered or ALD film isn't made so, and its structure may differ.", "known_errors": "A random sample of defects was repeated, across some tens of amorphous oxides of In or Sn with various other cations. At the same structures, 34 r²SCAN levels differed in VASP by 0.03 eV, and 70 formation energies by 0.05 (root mean squares; 2 and 4% of the gap). From each method's conduction edge, 136 levels lay on average 0.53 eV higher in r²SCAN than in the RPA with G₀W₀'s edge, and 0.38 higher in HSE06 (20 and 14% of G₀W₀'s gap). DD-PBE0's and HISS's differed from the RPA's by 2 and 4% of it (root mean squares), though their gaps are 19 and 23% wider. None of those was a one-electron level, or that of a hydroxyl's own search. At 16 sites in ten oxides with other cations than In, Ga and Zn, about 50% more starts were added to r²SCAN's search for a hydroxyl at −1. Fourteen kept their energy within 0.05 eV. One came out 0.09 eV higher, and one 0.74 lower, which lowers its level by about a third of r²SCAN's gap. The following tests are of the same methods in amorphous In–Ga–Zn oxides. At 34 sites r²SCAN's search was repeated with twice the effort and another seed. Of their 60 forms, 49 kept their energy within 0.05 eV. Seven came out lower, by up to 0.4 eV (about 30% of r²SCAN's gap), and four higher, by up to 0.75. Forms in five compositions were relaxed again in cells eight times as large, in r²SCAN at the lower cutoff and with no new search. Some bare vacancies then gave their electrons to the band, and fell by 0.4 to 1.5 eV (30% of r²SCAN's gap or more), so the small cell can hold forms that a film wouldn't. They were all three neutral ones whose filled level lay within 0.3 eV of the conduction edge, three of 13 from there to 0.7, and seven of nine at +1 within 0.6, but none of 13 deeper forms. With electrons kept at the defect, 39 levels moved by 0.05 eV (root mean square; 4% of that gap), and 81 formation energies by 0.06, but 20 others, in which more than five atoms move over 0.5 Å, by 0.18 (15%). Those tests were made before the hydroxyl was searched at −1. With about twice the starts its energy stayed within 0.05 eV at 17 of 24 sites, fell at six, by up to 0.3 eV (about 25% of r²SCAN's gap), and rose at one, by 0.4. A site then also starts from the whole cell's other minima, which lowered about one in eight, by a median of 0.3 eV and up to 1.2. Others may be missed by as much. In cells eight times as large, 20 forms with two electrons trapped beside one H were relaxed again too. Five of the nine whose filled level lay over r²SCAN's conduction edge or within 0.3 eV of it gave them to the band, but none of 11 deeper ones. With their electrons kept, their levels moved by 0.05 eV (root mean square; 3% of r²SCAN's gap). With the hydroxyl, 13 r²SCAN levels differed in VASP by 0.02 eV (2% of the gap), and 11 lay on average 0.57 eV over the RPA's, HSE06's 0.36 over, DD-PBE0's 0.04 under and HISS's 0.06 over (19, 12, 1 and 2% of G₀W₀'s gap). The correction for images puts its whole charge at the H, which by a model of two point charges lowers its level by about 0.02 eV.", "lab_check": "Nothing that this method gives for defects in this film has been checked against measurements. Against six measured amorphous oxides with Sn or Mg, HSE06's gaps were on average 31% too narrow, and HISS's and DD-PBE0's 12 and 15% off (root mean squares). What follows is of the same method in oxides of In, Ga and Zn alone. We found no measured thermodynamic level or formation energy of this defect in an amorphous film, so those and their trends with composition are unchecked. r²SCAN and HSE06 make H a shallow donor in crystalline ZnO, In₂O₃ and β-Ga₂O₃, as H or muonium is observed to be, while DD-PBE0 and HISS put its (+1/−1) level 0.3 eV under β-Ga₂O₃'s conduction edge. In dense amorphous InGaZnO₄ each method makes the lowest H⁺ stabler than the lowest H⁻ up to the conduction edge, in all eight cells, and in HSE06 no neutral atom was stable at any of 58 sites, as measured carriers and muons imply. A hydroxyl beside two trapped electrons, which was searched after that check, is stabler than the cell's lowest H⁺ at the edge in one of them in DD-PBE0 and HISS, and in none in r²SCAN or HSE06. With no bar set, H⁻'s filled level there (at the 50 or so sites where it stood out from the valence band) was on average 27% shallower in HSE06 than a measured state that grows with H but may be OH's, and 3 to 6% deeper in HISS and DD-PBE0. Five of hydrogen's harmonic wavenumbers in crystalline ZnO and In₂O₃ were 5.3% from measured ones in r²SCAN (root mean square, with the stretches' anharmonicity taken out), which just misses our bar of 5%. HSE06's gap of amorphous InGaZnO₄ is 21% under measured ones, and DD-PBE0's and HISS's are 8 to 9% over.", "cell": {"atoms": "Sn22 Zn44 O88", "side_Å": 12.62, "film's_density_g/cm³": 5.98}, "site": "cell 5, site 95, an O that was chosen at random, apart from its cell's others", "cell's_gap_eV": {"r²SCAN": 1.12, "HSE06": 2.26, "DD-PBE0": 3.14, "HISS": 3.18, "HSE06, relaxed": 2.33}, "calculated_static_permittivity_in_the_correction": 14.5, "charges": [{"charge": "+1", "starting_structures": "55, of which 10 went to another place or bonding", "hydrogen_is": "a hydroxyl", "hydrogen": [{"nearest_O_Å": 0.976, "next_O_Å": 2.09, "between_those_O_Å": 3.02, "nearest_O's_metals": "Zn at 1.99 Å (4 O), Sn at 2.10 Å (6 O)", "Bader_charge_e": 0.6}], "from_the_chosen_site_Å": 2.47, "film's_change": {"furthest_move": "Sn by 1.66 Å", "move_over_0.5_Å": "1 Sn, 1 Zn and 2 O", "bonds_broken": "2 Sn–O", "bonds_made": "2 Sn–O and 1 Zn–O"}, "atoms_within_3.5_Å_xyz": "H 0.00 0.00 0.00; O -0.28 -0.48 0.80; O 1.12 1.27 -1.22; Sn 1.53 -0.86 1.81; Zn -1.64 -1.89 0.47; O 1.99 -1.60 -0.42; O 2.19 1.02 1.44; Zn 1.66 2.46 0.23; Sn 2.41 -0.13 -1.81; Zn -0.10 1.68 -2.61; O 0.90 -0.82 -2.96; O -1.77 -2.40 -1.41", "H's_wavenumbers_cm⁻¹": [3542, 1065, 707], "formation_energy_eV": {"r²SCAN": -0.78, "HSE06": -0.61, "DD-PBE0": -0.25, "HISS": -0.34, "HSE06, relaxed": -0.58}, "of_which_the_images'_correction_in_r²SCAN_eV": 0.07, "to_add_for_a_free_energy_eV": {"for its H, against 0.05 bar of H₂": {"100 °C": 0.45}}}, {"charge": "0", "searched_without": "any start from the hydroxyl beside trapped electrons, which with one electron may be a form too, and the lowest", "starting_structures": "2, of which 1 gave electrons to the conduction band", "hydrogen_is": "H on metal", "hydrogen": [{"nearest_O_Å": 2.529, "its_metals": "Zn at 1.67 Å (3 O)", "Bader_charge_e": -0.08}], "from_the_chosen_site_Å": 2.73, "film's_change": {"furthest_move": "Zn by 0.32 Å"}, "formation_energy_eV": {"r²SCAN": 1.88, "HSE06": 2.2, "DD-PBE0": 2.21, "HISS": 2.29}}, {"charge": "−1", "searched_as": "H⁻ on metal", "starting_structures": "45, of which 8 went to another place or bonding and 6 gave electrons to the conduction band", "hydrogen_is": "H on metal", "hydrogen": [{"nearest_O_Å": 2.639, "its_metals": "Zn at 1.64 Å (3 O), Zn at 1.67 Å (3 O)", "Bader_charge_e": -0.4}], "from_the_chosen_site_Å": 2.86, "film's_change": {"furthest_move": "Zn by 1.05 Å", "move_over_0.5_Å": "1 Zn", "bonds_broken": "1 Zn–O"}, "atoms_within_3.5_Å_xyz": "H 0.00 0.00 0.00; Zn 0.81 1.28 -0.63; Zn 0.43 -1.44 -0.72; O -2.35 -0.58 -1.05; O -0.71 -2.62 0.48; O -0.25 2.82 -0.09; O 2.53 1.33 0.36; O 2.32 -1.37 -1.03; O -2.19 1.32 1.57; O 0.73 -0.71 2.84; Zn -2.91 1.11 -0.24; O 1.21 1.50 -2.49; Zn -0.60 -2.10 2.35; O -0.38 -2.08 -2.44; Sn -0.77 2.67 1.82", "H's_wavenumbers_cm⁻¹": [1601, 1191, 526], "highest_filled_Kohn–Sham_level_with_over_8%_on_H,_where_near_or_over_the_valence_edge_eV": {"r²SCAN": -1.0, "HSE06": -2.03, "DD-PBE0": -2.9, "HISS": -2.83, "HSE06, relaxed": -2.08}, "formation_energy_eV": {"r²SCAN": 1.02, "HSE06": 0.86, "DD-PBE0": 0.47, "HISS": 0.47, "HSE06, relaxed": 0.81}, "of_which_the_images'_correction_in_r²SCAN_eV": 0.1, "to_add_for_a_free_energy_eV": {"for its H, against 0.05 bar of H₂": {"100 °C": 0.32, "250 °C": 0.44}}}, {"charge": "−1", "searched_as": "a hydroxyl beside two trapped electrons", "starting_structures": "119, of which 51 gave electrons to the conduction band, 21 went to another place or bonding and 5 trapped their charge elsewhere in the film", "hydrogen_is": "a hydroxyl", "hydrogen": [{"nearest_O_Å": 0.997, "next_O_Å": 1.78, "between_those_O_Å": 2.74, "nearest_O's_metals": "Zn at 1.97 Å (5 O), Sn at 2.10 Å (5 O)", "Bader_charge_e": 0.61}], "trapped_electrons": {"of_the_highest_filled_level": "Sn with 4 O has 25% (and gains 0.81 e)"}, "from_the_chosen_site_Å": 2.81, "film's_change": {"furthest_move": "Sn by 1.66 Å", "move_over_0.5_Å": "1 Sn, 2 O and 1 Zn", "bonds_broken": "1 Sn–O", "bonds_made": "2 Zn–O"}, "atoms_within_3.5_Å_xyz": "H 0.00 0.00 0.00; O 0.43 -0.21 -0.88; O -1.27 0.44 1.17; Sn -1.30 -0.71 -1.97; Zn 1.57 1.31 -1.37; O -1.60 -2.12 -0.52; Zn -1.89 1.96 0.00; Zn -0.12 1.10 2.56; O -0.20 2.83 -0.52; Sn -2.07 -1.43 1.49; O -2.29 0.93 -1.59; O -0.26 -2.20 1.96; Zn 1.55 -1.54 2.23; O 1.44 2.09 1.87; Sn 2.60 -1.79 -1.18; O 2.77 -1.93 0.76; O 3.18 0.09 -1.42", "H's_wavenumbers_cm⁻¹": [3129, 1162, 895], "trapped_electrons'_Kohn–Sham_level_eV": {"r²SCAN": -0.19, "HSE06": -0.77, "DD-PBE0": -1.55, "HISS": -1.23, "HSE06, relaxed": -0.86}, "formation_energy_eV": {"r²SCAN": 0.37, "HSE06": 0.31, "DD-PBE0": -0.03, "HISS": 0.27, "HSE06, relaxed": 0.2}, "of_which_the_images'_correction_in_r²SCAN_eV": 0.04, "to_add_for_a_free_energy_eV": {"for its H, against 0.05 bar of H₂": {"100 °C": 0.44}}, "relaxed_at_+1,_in_r²SCAN_at_the_lower_cutoff": {"over_the_form_given_at_+1_eV": 0.7, "film's_furthest_atom_from_its_first_place_Å": 1.64}}], "level_(+1/−1)_from_the_conduction_edge_eV": {"r²SCAN": 0.58, "HSE06": 0.46, "DD-PBE0": 0.11, "HISS": 0.31, "HSE06, relaxed": 0.39}, "that_level_with_each_form_at_−1_eV": {"searched as H⁻ on metal": {"r²SCAN": 0.9, "HSE06": 0.74, "DD-PBE0": 0.36, "HISS": 0.4, "HSE06, relaxed": 0.69}, "searched as a hydroxyl beside two trapped electrons": {"r²SCAN": 0.58, "HSE06": 0.46, "DD-PBE0": 0.11, "HISS": 0.31, "HSE06, relaxed": 0.39}}, "stable_charge_at_the_conduction_edge,_before_any_hop": {"r²SCAN": "+1", "HSE06": "+1", "DD-PBE0": "+1", "HISS": "+1", "HSE06, relaxed": "+1"}, "those_methods_agree_on_it": true, "notes": ["At charge +1, the film doesn't go back once the defect is undone, but in r²SCAN stays 0.16 eV over where it began.", "At charge 0, in relaxed HSE06, the electrons lie in the conduction band, so there is no value.", "At charge 0, the program warns of gap_may_close in relaxed HSE06.", "At charge 0, relaxing in HSE06 led to another structure, with a move of 2.0 Å, so that has no value.", "In the second form at −1, in r²SCAN, the highest filled level lies over the conduction edge or within 0.3 eV of it, so in a larger cell the band may take its electrons.", "In the second form at −1, the film doesn't go back once the defect is undone, but in r²SCAN stays 0.56 eV over where it began."], "note_on_the_runs": "A run of rough relaxations has up to four, with the time of all and the steps of the longest.", "run_times": ["rough r²SCAN relaxations of a search, in our DFT code, 64 runs (154 to 155 atoms): 87 to 2,054 s each on 4 vCPUs (AMD EPYC, AMD EPYC 9755, Intel Xeon).", "relaxations with a learned potential, and not DFT, 2 runs (155 atoms): 5 s each on one shared H100.", "r²SCAN relaxation and single point, in our DFT code, 7 runs (154 to 155 atoms): 151 to 739 s each on 8 vCPUs (AMD EPYC, Intel Xeon).", "single points in HSE06, DD-PBE0, HISS, with the search for lower states, in our DFT code, 5 runs (154 to 155 atoms): 35 to 72 s each on one H100.", "HSE06 relaxation and single point, in our DFT code, 5 runs (154 to 155 atoms): 20 to 48 s each on one H100.", "r²SCAN force constants by finite differences, in our DFT code, 3 runs (155 atoms): 382 to 863 s each on 8 vCPUs (AMD EPYC, Intel Xeon).", "the molecule H₂ in each method, in our DFT code (2 atoms): 237 s on 8 vCPUs (Intel Xeon).", "single points in r²SCAN, HSE06, DD-PBE0, HISS, with the search for lower states, in our DFT code (154 atoms): 103 s on one H100.", "single points in HSE06, with the search for lower states, in our DFT code (154 atoms): 34 s on one H100."]}